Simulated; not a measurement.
{"formula": "Pt3B", "space_group": "P222_1", "property": "electric field gradients and quadrupole couplings", "method": {"name": "r²SCAN", "program": "dft", "known_error": "These runs use's own PAW data, which differ from the ground state's."}, "notes": ["The gradients are for atoms at rest. Vzz is the tensor's principal value of largest size. A coupling is the size of eQVzz/h, for the isotope's tabulated quadrupole moment Q (Stone, IAEA, INDC(NDS)-0833, 2021). A site's number counts its element's sites in the structure's order.", "Spin–orbit coupling is left out, which can move the gradients at and beside Pt. In our tests it moved some heavy elements' by next to nothing, and Bi's in Bi₂Se₃ by over half."], "caution": "Some of these results are doubtful; see the notes after them.", "values": {"sites": {"Pt1": {"Vzz_1e21_V_per_m2": -8.38, "asymmetry": 0.38, "Vzz_axis": "at 33° to its shortest bond (to B)"}, "Pt2": {"Vzz_1e21_V_per_m2": 5.58, "asymmetry": 0.27, "Vzz_axis": "along b"}, "Pt3": {"Vzz_1e21_V_per_m2": 4.18, "asymmetry": 0.52, "Vzz_axis": "along b"}, "B": {"Vzz_1e21_V_per_m2": 0.54, "asymmetry": 0.53, "isotope": "11B", "quadrupole_coupling_size_MHz": 0.526, "highest_NQR_line_MHz": 0.275}}}, "structure": {"cell": {"a": 3.828, "b": 7.262, "c": 3.966}, "sites": [["Pt", "2a", 0.2617, 0, 0], ["Pt", "2c", 0, 0.3475, 0.25], ["Pt", "2d", 0.5, 0.6475, 0.25], ["B", "2c", 0, 0.7833, 0.25]], "relaxed_in": "r²SCAN", "starting_structure": "a guess, made by putting other elements into another crystal's structure, and relaxing or resizing it with learned potentials"}, "ground_state": {"method": "r²SCAN", "program": "dft", "energy_above_hull_meV_per_atom": 0, "magnetic_order": "none"}, "notes_on_the_results": {"notes": ["By Löwdin's projections in the DFT code, Pt1's d orbitals hold 8.89 electrons, and dxy + dx²−y² − (dxz + dyz)/2 − dz² is +0.17, with z along the axis of Vzz; Pt2's d orbitals hold 8.92 electrons, and dxy + dx²−y² − (dxz + dyz)/2 − dz² is −0.09, with z along the axis of Vzz; Pt3's d orbitals hold 8.88 electrons, and dxy + dx²−y² − (dxz + dyz)/2 − dz² is −0.08, with z along the axis of Vzz. These counts move charge from anions to cations, so they compare only between sites with like neighbours, and to about 0.03 electron. A positive imbalance makes Vzz more positive, but uneven p orbitals, which aren't counted, often outweigh it.", "The gradient at Pt1, Pt2 and Pt3 is what is left of large parts that cancel.", "At B, a coarser mesh of k-points may change the gradient by up to a quarter, or by 0.04 × 10²¹ V/m² where it is small.", "We haven't compared a gradient at Pt1, Pt2 and Pt3 with measurement, so the known error doesn't cover it."]}, "run_times": {"this_property": ["r²SCAN single point with electric field gradients (8 atoms, 3,600 k-points): 2.1 min on 4 vCPUs (Intel Xeon).", "r²SCAN single point with electric field gradients on a coarser k-mesh as a check (8 atoms, 1,764 k-points): 76 s on 4 vCPUs (Intel Xeon).", "r²SCAN single point (8 atoms, 800 k-points): 32 s on 4 vCPUs (AMD EPYC).", "Together these used 16 vCPU-minutes."]}}